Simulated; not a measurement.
{"formula": "Ca11Al14O32", "space_group": "C2", "property": "self-trapping of a carrier as a small polaron", "of": {"carrier": "electron"}, "method": {"name": "r²SCAN supercell at one k-point, searched from several distortions in PBEsol, with the carrier's self-interaction avoided by taking its energy from an orbital of the distorted, neutral cell and its forces from a run with a twentieth of it", "program": "VASP 6.6.1, with our DFT code for the permittivities", "known_error": "In 34 cases in oxides and halides, of which only three were free holes, it agreed with measurement on whether a carrier traps itself."}, "notes": ["Only a few of the crystal's bonds and sites were distorted, so a trap elsewhere isn't ruled out.", "The remaining notes are on the crystal's structure and ground state.", "The gap in r²SCAN is typically 20 to 30% too narrow, by our tests."], "structure": {"cell": {"a": 16.972, "b": 11.986, "c": 11.945, "beta": 134.74}, "sites": [["Ca", "2a", 0, 0, 0], ["Ca", "2a", 0, 0.4742, 0], ["Ca", "2b", 0, 0.7275, 0.5], ["Ca", "4c", 0.1124, 0.8637, 0.8609], ["Ca", "4c", 0.1338, 0.3558, 0.3882], ["Ca", "4c", 0.2477, 0.1111, 0.6321], ["Ca", "4c", 0.2499, 0.6098, 0.8871], ["Al", "2a", 0, 0.7359, 0], ["Al", "2b", 0, 0.9886, 0.5], ["Al", "4c", 0.017, 0.5936, 0.2498], ["Al", "4c", 0.0176, 0.1269, 0.2868], ["Al", "4c", 0.1255, 0.3592, 0.8735], ["Al", "4c", 0.2263, 0.8772, 0.2124], ["Al", "4c", 0.2325, 0.8434, 0.7496], ["Al", "4c", 0.2492, 0.6098, 0.6251], ["O", "4c", 0.0325, 0.2602, 0.7382], ["O", "4c", 0.0434, 0.4652, 0.8492], ["O", "4c", 0.0556, 0.6449, 0.1548], ["O", "4c", 0.0622, 0.0582, 0.4525], ["O", "4c", 0.0644, 0.6787, 0.748], ["O", "4c", 0.0683, 0.0458, 0.8844], ["O", "4c", 0.0948, 0.8274, 0.034], ["O", "4c", 0.1008, 0.8968, 0.6555], ["O", "4c", 0.1475, 0.5534, 0.436], ["O", "4c", 0.1497, 0.1633, 0.3613], ["O", "4c", 0.1805, 0.4235, 0.2456], ["O", "4c", 0.1918, 0.0145, 0.2232], ["O", "4c", 0.1926, 0.7106, 0.6571], ["O", "4c", 0.2148, 0.4128, 0.8607], ["O", "4c", 0.2174, 0.3052, 0.0659], ["O", "4c", 0.2189, 0.2957, 0.6302]], "relaxed_in": "r²SCAN", "starting_structure": "a calculated one from the Materials Project"}, "values": {"trapping_energy_eV": 0.0}, "ground_state": {"method": "r²SCAN", "program": "our DFT code", "energy_above_hull_meV_per_atom": 14, "magnetic_order": "none"}, "notes_on_the_results": {"notes": ["The supercell has 57 atoms, and its images lie 10.4 Å apart. In that cell, at one mean-value k-point, away from Γ, VASP relaxed four starting distortions with PBEsol, in which none bound the electron, and then the likeliest of them with r²SCAN. In r²SCAN, at that k-point, the undistorted cell's lowest empty orbital is 60% on O and 36% on Ca, counting only what lies within spheres about the atoms, which would miss much of it if it is s-like.", "No self-trapped electron was found. From the likeliest starting structure it spread too far to count as localised in both functionals, even when the forces that it exerts on the atoms were artificially increased. So the trapping energy is given as 0. A large polaron, wider than the cell, isn't ruled out.", "A starting distortion around a single atom was calculated for Ca, and for no other element. A lower state may have been missed, since the starting structures covered three of the seven sites of Ca."]}, "run_times": {"this_property": ["Our DFT code, r²SCAN single point (57 atoms, 16 k-points): 16 s on 16 vCPUs (AMD EPYC).", "Our DFT code, r²SCAN DFPT Γ-point phonons, permittivity and Born charges with their ground state (57 atoms, 16 k-points, further k-points of its own for the field's response): 6.4 min on 16 vCPUs (AMD EPYC)."]}}